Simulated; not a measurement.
{"material": "HfO2 with Sr on 6.25% of the cation sites and compensating vacancies on 3.12% of the O sites, with the dopants filling adjacent cation planes in turn, normal to the polar phase's c axis, stress-free", "series": ["HfO2 with 2 Sr on cation sites and 2 anion vacancies, in a cell of 32 formula units, stress-free: the dopants' arrangement changes"], "method": "Plane-wave PAW DFT in our DFT code, with static nuclei, in a neutral periodic cell of 32 formula units, Hf30Sr2O62. Structures were searched with the learned potential PET-MAD, which also proposed the steps, and relaxed on r²SCAN+rVV10's forces at the k-point (¼, ¼, ¼). Values in r²SCAN, PBEsol and LDA are each relaxed again in that functional, on its own lattice, and HSE06's are single points on the r²SCAN+rVV10 structures. Energies, gaps and charges are taken on four k-points that include Γ, after a search for lower electronic states, which also tries spin in the main method, and in the others if the gap is narrow. A gap is between the last filled and the first empty level there, a defect's included. The smooth cutoff is centred at 570 eV, or 510 eV in HSE06. The cell's edges are free and its angles held. The polar phase's long axis is a, its polar and spacer layers alternate along b, and its polar axis is c. Space groups are those of the pure oxides. The starting state was tested for a plateau by relaxing its atoms further, towards 0.001 eV/Å, and then its cell if they moved, and any fall of over 0.5 meV per formula unit was kept. The reversed states and any minimum on a route weren't tested so. Coordinations are Hoppe's effective ones, with their weighted bond lengths. The dopants' and vacancies' sites aren't searched again in the reversed state, so it can differ in energy. Uniform reversal is a climbing elastic band on which the rows of anions along c are held in step, as is the ions' net shift along a and b. The atoms are otherwise free. A barrier is its top over the starting state. That top wasn't tested for a second unstable direction, so a lower way may lie beside it. The polarisation is half the charge that a reversal moves along c, by Berry phases. Those phases, and the images' and the reversed state's energies, are at (¼, ¼, ¼). The steepest slope is the field along c at which the band's own path would run downhill throughout. Nothing is relaxed in a field, so it only estimates the intrinsic coercive field. Real films switch by nuclei and moving walls, at lower fields. The free path holds no atoms, and its barrier depends on the cell's size. It was searched with PET-MAD, on which its way between the saddles rests. The other methods have only the saddle that is highest in the main one.", "known_errors": ["The checks against measurements give mean differences, for r²SCAN+rVV10 unless another method is named. Our marks were set beforehand. A value's is in brackets, and changes between compositions or stresses have to be within 50% of their size, with 80% going the right way.", "The polarisation by the tetragonal route, against spontaneous ones inferred from Y-doped HfO2 films: 12% off on 3 values (mark 20%). This met our marks.", "That polarisation, against √3 times the remanent one of (111) HfO2 films with Ce, Y or Zr: 2.1 times as large on 5 values (mark 20%); the changes are 46% off; 2 of 2 go the right way. This missed our marks. A remanent value counts only the part of a film that is polar and switches.", "The steepest slope of a uniform reversal's energy against its polarisation, on the route where it's least, against the coercive fields along c of (111) HfO2 films with Ce, Y or Zr: 7.7 times as large on 5 values (mark 50%). This missed our marks. Films switch by nuclei and moving walls.", "Barriers have no measured values. Other dopants weren't checked, nor the effects of vacancies or strain.", "VASP's r²SCAN+rVV10 differs by 4% on 22 barriers (of 74 meV per formula unit on average).", "In undoped crystals, on 24 barriers (of 106 meV per formula unit on average), the differences from the RPA are 5% for r²SCAN+rVV10, 7% for r²SCAN, 5% for PBEsol, 9% for LDA and 12% for HSE06.", "The free path is searched twice, the second time harder, and the lower sound one is kept. ", "Our DFT code warns that the Berry phases' mesh is coarse, but 2×2×4 k-points changed 15 polarisations by 0.3% at most.", "Another quasi-random arrangement of the dopants changed 48 uniform barriers by 11% on average, and 37 meV per formula unit at most."], "starting_state": {"r²SCAN+rVV10": {"a_b_c_A": [5.242, 5.036, 5.094], "volume_per_cation_site_A3": 33.62, "by_element": {"Sr": {"coordination": 6.3, "bond_A": 2.446, "bader_charge_e": 1.59}, "Hf": {"coordination": 6.6, "bond_A": 2.125, "bader_charge_e": 2.72}, "O": {"coordination": 3.3, "bond_A": 2.128, "bader_charge_e": -1.37}}, "mean_anion_shifts_from_fluorite_A": {"tetragonal_along_a": 0.328, "polar_along_c": 0.296, "antipolar_along_c": 0.295}}, "gap_eV": {"r²SCAN+rVV10": 4.33, "HSE06": 5.47}}, "uniform_reversal": {"by the tetragonal structure": {"motion": "The threefold oxygens go back through their fluorite sites, and the same layers end polar.", "no_band_to_a_reversed_state": "In r²SCAN+rVV10 the reversed state distorted past our own limits for counting it as that phase, or changed its variant. It ended 0.37 Å rms from the pure polar phase, with 7 atoms over 0.7 Å from its sites, and 47% of the way to the tetragonal phase."}, "with the layers changing roles": {"motion": "The spacer layers turn polar as the polar ones turn into spacers. Halfway is the Pbcn structure, or the tetragonal one where the antipolar shift vanishes.", "barrier_meV_per_formula_unit": {"r²SCAN+rVV10": 97.9, "r²SCAN": 91.9, "PBEsol": 92.2, "LDA": 96.3, "HSE06": 88.3}, "polarisation_uC_per_cm2": {"r²SCAN+rVV10": 46.6, "r²SCAN": 44.6, "PBEsol": 46.7, "LDA": 49.0}, "steepest_slope_as_a_field_there_and_back_MV_per_cm": {"r²SCAN+rVV10": [11.6, 10.1], "r²SCAN": [12.6, 9.0], "PBEsol": [11.7, 10.2], "LDA": [10.4, 10.6]}, "reversed_state's_energy_meV_per_formula_unit": {"r²SCAN+rVV10": 59.2, "r²SCAN": 56.9, "PBEsol": 55.0, "LDA": 58.6}, "antipolar_shift_near_halfway_A": {"r²SCAN+rVV10": 0.14, "r²SCAN": 0.17, "PBEsol": 0.11, "LDA": 0.1}, "r²SCAN+rVV10": {"anions'_mean_travel_against_the_cations_A": 0.52, "effective_charge_of_an_anion_over_that_travel_e": -1.94, "images": {"charge_switched_uC_per_cm2": [0.0, 4.0, 8.5, 14.7, 23.7, 38.4, 57.1, 56.8, 59.9, 64.7, 72.3, 78.6, 84.0, 88.8, 93.2], "energy_meV_per_formula_unit": [0.0, 2.8, 11.6, 25.5, 46.6, 70.8, 95.1, 94.6, 96.7, 97.7, 93.4, 83.6, 72.5, 63.2, 59.2], "largest_force_left_eV_per_A": 0.08}}, "top": {"r²SCAN+rVV10": {"a_b_c_A": [5.242, 5.089, 5.095], "volume_per_cation_site_A3": 33.98, "by_element": {"Sr": {"coordination": 6.4, "bond_A": 2.446, "bader_charge_e": 1.59}, "Hf": {"coordination": 6.2, "bond_A": 2.116, "bader_charge_e": 2.72}, "O": {"coordination": 3.2, "bond_A": 2.122, "bader_charge_e": -1.37}}, "mean_anion_shifts_from_fluorite_A": {"tetragonal_along_a": 0.294, "polar_along_c": -0.06, "antipolar_along_c": 0.175}}, "gap_eV": {"r²SCAN+rVV10": 4.37, "HSE06": 5.47}}}, "across the cation planes": {"motion": "The threefold oxygens go on through a plane of cations, by the Pbcm structure. That moves charge the opposite way to the other two routes.", "barrier_meV_per_formula_unit": {"r²SCAN+rVV10": 156.7, "r²SCAN": 165.6, "PBEsol": 155.0, "LDA": 155.0, "HSE06": 183.6}, "polarisation_uC_per_cm2": {"r²SCAN+rVV10": 59.8, "r²SCAN": 61.3, "PBEsol": 60.2, "LDA": 59.8}, "steepest_slope_as_a_field_there_and_back_MV_per_cm": {"r²SCAN+rVV10": [19.2, 19.2], "r²SCAN": [21.3, 20.2], "PBEsol": [21.1, 20.1], "LDA": [20.2, 21.1]}, "reversed_state's_energy_meV_per_formula_unit": {"r²SCAN+rVV10": -0.1, "r²SCAN": -0.1, "PBEsol": -0.1, "LDA": -0.1}, "r²SCAN+rVV10": {"anions'_mean_travel_against_the_cations_A": 0.641, "effective_charge_of_an_anion_over_that_travel_e": -2.02, "images": {"charge_switched_uC_per_cm2": [0.0, 6.3, 15.4, 27.9, 43.3, 60.0, 76.6, 91.6, 104.1, 113.2, 119.5], "energy_meV_per_formula_unit": [0.0, 7.6, 36.0, 86.3, 136.0, 156.7, 135.3, 86.1, 36.1, 7.6, -0.1], "largest_force_left_eV_per_A": 0.07}}, "top": {"r²SCAN+rVV10": {"a_b_c_A": [5.287, 4.975, 5.014], "volume_per_cation_site_A3": 32.97, "by_element": {"Sr": {"coordination": 6.0, "bond_A": 2.449, "bader_charge_e": 1.58}, "Hf": {"coordination": 6.0, "bond_A": 2.107, "bader_charge_e": 2.71}, "O": {"coordination": 3.0, "bond_A": 2.101, "bader_charge_e": -1.36}}, "mean_anion_shifts_from_fluorite_A": {"tetragonal_along_a": 0.339, "polar_along_c": 0.607, "antipolar_along_c": 0.607}}, "gap_eV": {"r²SCAN+rVV10": 3.83, "HSE06": 4.86}}}}, "easiest_uniform_route": {"r²SCAN+rVV10": "with the layers changing roles", "r²SCAN": "with the layers changing roles", "PBEsol": "with the layers changing roles", "LDA": "with the layers changing roles", "HSE06": "with the layers changing roles"}, "lowest_free_path_found": {"search": "PET-MAD relaxed 8 paths, towards 2 reversed states. The one that was kept, by its r²SCAN+rVV10 top, began as the route across the cation planes, taken by single rows of oxygen. It has 7 high summits in PET-MAD, of which r²SCAN+rVV10 refined 1.", "barrier_meV_per_formula_unit": {"r²SCAN+rVV10": 51.4, "r²SCAN": 49.6, "PBEsol": 46.2, "LDA": 49.9, "HSE06": 51.7}, "PET-MAD": {"deepest_well_on_the_way_under_both_polar_states_meV_per_formula_unit": 6}, "r²SCAN+rVV10": {"barrier_eV_per_cell": 1.64, "barrier_over_the_lowest_uniform_one": 0.53, "rows_of_oxygen_at_the_top": {"under a fifth of the way": 1, "on their way": 4, "over four fifths of the way": 3}}, "top": {"r²SCAN+rVV10": {"a_b_c_A": [5.238, 5.022, 5.135], "volume_per_cation_site_A3": 33.77, "by_element": {"Sr": {"coordination": 6.2, "bond_A": 2.452, "bader_charge_e": 1.59}, "Hf": {"coordination": 6.5, "bond_A": 2.12, "bader_charge_e": 2.72}, "O": {"coordination": 3.3, "bond_A": 2.123, "bader_charge_e": -1.37}}, "mean_anion_shifts_from_fluorite_A": {"tetragonal_along_a": 0.276, "polar_along_c": 0.775, "antipolar_along_c": 0.774}}, "gap_eV": {"r²SCAN+rVV10": 4.4, "HSE06": 5.52}}}, "changes": {"from": "HfO2 with Sr on 6.25% of the cation sites and compensating vacancies on 3.12% of the O sites, stress-free", "the barrier to uniform reversal with the layers changing roles, in meV per formula unit": {"r²SCAN+rVV10": 28.0, "r²SCAN": 26.3, "PBEsol": 28.2, "LDA": 29.8, "HSE06": 27.8, "methods_agree_on_the_sign": "yes", "note": "The other case's record lists a doubt on this."}, "the barrier to uniform reversal across the cation planes, in meV per formula unit": {"r²SCAN+rVV10": 13.4, "r²SCAN": 13.3, "PBEsol": 12.0, "LDA": 13.0, "HSE06": 18.3, "methods_agree_on_the_sign": "yes"}, "the barrier on the lowest free path found, in meV per formula unit": {"r²SCAN+rVV10": 28.5, "r²SCAN": 21.4, "PBEsol": 21.3, "LDA": 26.8, "HSE06": 18.5, "methods_agree_on_the_sign": "yes"}, "the polarisation that reverses across the cation planes, in μC/cm²": {"r²SCAN+rVV10": -3.2, "r²SCAN": -3.1, "PBEsol": -3.1, "LDA": -3.2, "methods_agree_on_the_sign": "yes"}}, "r²SCAN+rVV10_structure_at_the_top_with_the_layers_changing_roles": {"cell_A": [[10.484, 0.0, 0.0], [0.0, 10.178, 0.0], [0.0, 0.0, 10.19]], "fractional_positions": {"Sr": "0.0107 0.9898 0.0092; 0.7421 0.7587 0.0063", "Hf": "0.0150 0.9980 0.5203; 0.9853 0.2527 0.2711; 0.9959 0.2586 0.7823; 0.0115 0.5073 0.0262; 0.0126 0.4900 0.5225; 0.9817 0.7605 0.2742; 0.0068 0.7267 0.7491; 0.2347 0.9950 0.2725; 0.2506 0.0125 0.7620; 0.2564 0.2495 0.0259; 0.2624 0.2611 0.5295; 0.2334 0.4979 0.2788; 0.2488 0.4986 0.7827; 0.2599 0.7482 0.0300; 0.2585 0.7598 0.5269; 0.5046 0.0087 0.0337; 0.5119 0.9942 0.5290; 0.4799 0.2572 0.2808; 0.4990 0.2478 0.7844; 0.5046 0.4968 0.0326; 0.5116 0.4900 0.5325; 0.4849 0.7608 0.2773; 0.5032 0.7341 0.7594; 0.7384 0.9968 0.2717; 0.7545 0.0278 0.7478; 0.7654 0.2494 0.0339; 0.7613 0.2667 0.5214; 0.7330 0.4965 0.2668; 0.7447 0.4876 0.7869; 0.7444 0.7381 0.5089", "O": "0.1634 0.1185 0.1358; 0.0713 0.1020 0.3683; 0.1588 0.1128 0.6127; 0.1207 0.1379 0.8651; 0.0962 0.3696 0.1563; 0.1422 0.3673 0.4093; 0.1109 0.3686 0.6568; 0.1489 0.3823 0.9079; 0.1705 0.5971 0.1206; 0.0759 0.6069 0.3746; 0.1537 0.6168 0.6375; 0.1058 0.6281 0.8888; 0.1198 0.8442 0.1603; 0.1384 0.8699 0.4065; 0.1106 0.8707 0.6491; 0.1938 0.8782 0.8939; 0.4092 0.1531 0.1279; 0.3192 0.1512 0.3725; 0.4056 0.1337 0.6349; 0.3622 0.1170 0.8907; 0.3480 0.3886 0.1542; 0.3900 0.3908 0.4084; 0.3627 0.3808 0.6603; 0.3977 0.3708 0.9056; 0.4129 0.6466 0.1289; 0.3218 0.6523 0.3699; 0.4016 0.6317 0.6187; 0.3519 0.6358 0.8778; 0.3545 0.8958 0.1388; 0.3869 0.8907 0.4014; 0.3672 0.8773 0.6553; 0.4983 0.8536 0.9105; 0.6585 0.1078 0.1232; 0.5671 0.1084 0.3735; 0.6544 0.1209 0.6112; 0.6054 0.0943 0.8698; 0.5974 0.3603 0.1545; 0.6397 0.3740 0.4053; 0.6097 0.3643 0.6565; 0.6466 0.3547 0.9035; 0.6490 0.5973 0.1276; 0.5805 0.6228 0.3887; 0.6563 0.6098 0.6336; 0.5956 0.5976 0.8718; 0.5962 0.8793 0.1643; 0.6373 0.8729 0.4086; 0.6242 0.8723 0.6627; 0.9001 0.1463 0.1364; 0.8221 0.1438 0.3797; 0.9012 0.1284 0.6348; 0.8508 0.1347 0.8813; 0.8478 0.3846 0.1569; 0.8934 0.3814 0.4069; 0.8615 0.3842 0.6557; 0.8978 0.3748 0.9107; 0.9177 0.6352 0.1355; 0.8235 0.6402 0.3658; 0.9090 0.6464 0.6027; 0.8656 0.6206 0.8636; 0.8570 0.8860 0.1621; 0.8835 0.8797 0.4212; 0.8730 0.8745 0.7462"}}, "run_times": ["tighter r²SCAN+rVV10 relaxations of the phases in our DFT code, 5 runs (94 atoms): 67 to 118 s each on 8 vCPUs (AMD EPYC 9755).", "one route's r²SCAN+rVV10 relaxations and elastic bands in our DFT code, with starts and steps from PET-MAD, 3 runs (94 atoms): 679 to 3,513 s each on 8 vCPUs (Intel Xeon 6975P-C, Intel Xeon Platinum 8488C).", "a search for paths with PET-MAD, and its r²SCAN+rVV10 saddles in our DFT code, 2 runs (94 atoms): 958 to 1,788 s each on 16 vCPUs (Intel Xeon 6975P-C, Intel Xeon Platinum 8488C).", "r²SCAN+rVV10 single points in our DFT code, with a search for lower electronic states and Bader charges (94 atoms): 2,132 s on 8 vCPUs (AMD EPYC 9755).", "the phases, bands and saddle relaxed again in r²SCAN, in our DFT code, with steps from PET-MAD (94 atoms): 4,835 s on 8 vCPUs (AMD EPYC 9755).", "tighter r²SCAN relaxations of the phases in our DFT code (94 atoms): 361 s on 8 vCPUs (AMD EPYC 9755).", "r²SCAN single points in our DFT code, with a search for lower electronic states (94 atoms): 1,196 s on 8 vCPUs (AMD EPYC 9755).", "the phases, bands and saddle relaxed again in PBEsol, in our DFT code, with steps from PET-MAD (94 atoms): 2,925 s on 8 vCPUs (AMD EPYC 9755).", "tighter PBEsol relaxations of the phases in our DFT code (94 atoms): 228 s on 8 vCPUs (AMD EPYC 9755).", "PBEsol single points in our DFT code, with a search for lower electronic states (94 atoms): 218 s on 8 vCPUs (AMD EPYC 9755).", "the phases, bands and saddle relaxed again in LDA, in our DFT code, with steps from PET-MAD (94 atoms): 2,305 s on 8 vCPUs (AMD EPYC 9755).", "tighter LDA relaxations of the phases in our DFT code (94 atoms): 270 s on 8 vCPUs (AMD EPYC 9755).", "LDA single points in our DFT code, with a search for lower electronic states (94 atoms): 205 s on 8 vCPUs (AMD EPYC 9755).", "HSE06 single points in our DFT code, with a search for lower electronic states (94 atoms): 72 s on one H100.", "r²SCAN+rVV10 single points in our DFT code, with a search for lower electronic states and Berry phases (94 atoms): 2,110 s on 8 vCPUs (AMD EPYC 9755).", "r²SCAN single points in our DFT code, with a search for lower electronic states and Berry phases (94 atoms): 1,846 s on 8 vCPUs (AMD EPYC 9755).", "PBEsol single points in our DFT code, with a search for lower electronic states and Berry phases (94 atoms): 555 s on 8 vCPUs (AMD EPYC 9755).", "LDA single points in our DFT code, with a search for lower electronic states and Berry phases (94 atoms): 436 s on 8 vCPUs (AMD EPYC 9755)."]}